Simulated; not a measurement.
{"formula": "Ca2AuSi2", "space_group": "C2/m", "property": "surface energy and work function", "of": {"face": "(0 0 1)", "terminations": ["CaSi, with CaSi at 1.96 Å beneath it as cut", "Au, with Ca at 0.14 Å beneath it as cut"]}, "method": {"name": "r²SCAN on a slab", "program": "dft", "known_error": "In our r²SCAN tests, work functions were 0.2 eV too low on average and up to 0.7 (37 faces of 16 crystals), and five elements' mean surface energies within 21% of measurement; compounds' are untested."}, "notes": ["The surface stress is rough: in our test on one face of a metal, it went from 0.8 to 1.9 N/m with the mesh and the thickness.", "The cut breaks 12.7 Ca–Si (3.08 to 3.19 Å), 8.5 Ca–Au (3.11 Å) and 4.2 Au–Si (2.57 Å) bonds per nm², for the two new faces together.", "The slab's two sides differ, so its energy and stress are their means, and any pair of numbers is in the order of the terminations.", "The slab is bare and stoichiometric. A learned potential (PET-OMat) chose its cut and starting positions, from which r²SCAN relaxed it, with its middle held. A reconstruction may have been missed, and no other thickness was tried.", "The values leave out spin–orbit coupling."], "structure": {"cell": {"a": 10.809, "b": 4.363, "c": 11.009, "beta": 120.81}, "sites": [["Ca", "4i", 0.0465, 0, 0.3396], ["Ca", "4i", 0.1952, 0, 0.1004], ["Au", "4i", 0.2498, 0, 0.6755], ["Si", "4i", 0.3761, 0, 0.4259], ["Si", "4i", 0.4942, 0, 0.1069]], "relaxed_in": "r²SCAN", "starting_structure": "a calculated one from the Alexandria database", "slab": {"atoms": 20, "thickness_A": 18.9, "surface_cell": {"a": 4.36, "b": 5.83, "gamma": 68.0}}}, "values": {"mean_surface_energy_J_per_m2": 0.91, "work_function_eV": [3.38, 3.4], "mean_tensile_surface_stress_averaged_over_directions_N_per_m": 0.3, "outer_atoms_move_out_from_slab_middle_A": [{"Si": -0.05, "Ca": 0.16}, {"Au": -0.01}]}, "ground_state": {"method": "r²SCAN", "program": "dft", "energy_above_hull_meV_per_atom": 18, "magnetic_order": "none"}, "run_times": {"this_property": ["The learned potential PET-OMat, first guess at the structure, which DFT may not use (10 atoms): 13 s on 4 vCPUs (AMD EPYC).", "The learned potential PET-OMat, screening and relaxations of candidate slabs, 3 runs (at most 112 atoms): from 32 s (1 face) to 4.1 min (14 faces) on 16 vCPUs, summing to 5.4 min.", "r²SCAN relaxation in a fixed cell, 2 runs (cell with vacuum, 6 steps): 57 s (30 atoms, 36 k-points) and 62 s (50 atoms, 16 k-points) on 16 vCPUs.", "r²SCAN relaxation in a fixed cell (20 atoms, 81 k-points, cell with vacuum, 5 steps): 3.3 min on 4 vCPUs (Intel Xeon Platinum 8375C).", "r²SCAN single point, 4 runs: from 1.8 min (10 atoms, 936 k-points) to 7.5 min (30 atoms, 78 k-points, cell with vacuum) on 4 vCPUs (Intel Xeon), summing to 17 min.", "r²SCAN single point, 2 runs: 18 s (10 atoms, 900 k-points) and 59 s (50 atoms, 30 k-points, cell with vacuum) on 16 vCPUs (AMD EPYC).", "Together these used 3.7 vCPU-hours.", "These runs were for 3 cuts of its faces together."]}}